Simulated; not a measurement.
{"formula": "ZrMnGa5", "space_group": "P4/mmm", "property": "magnetic ground state among collinear orders", "method": {"name": "r²SCAN", "program": "dft", "known_error": "On metals of V to Ni other than oxides and halides in our tests, it told rightly whether a magnet has a net moment or is an antiferromagnet in 82 of 96, made strong magnets' net moments 14% too large on average, and gave moments to 13 of 22 that have no magnetic order. Its competing phases and elements may have used any of our builds. Put on one zero, their energies agreed within 0.13 meV per atom in nine of ten, but about one magnetic run in fifty ended in another state."}, "notes": ["The moments are spins alone, and a site's is that within a sphere whose radius is about 0.4 of its atom's shortest bond.", "Plain r²SCAN's moments in the antiferromagnetic metals that we tested were about right where the measured ones are large, but 1 to 2 μB too high where those are about 2 μB or less. Plain r²SCAN also gives moments, small or large, to many metals that have no magnetic order."], "caution": "Some of these results are doubtful; see the notes after them.", "structure": {"cell": {"a": 4.136, "c": 6.804}, "sites": [["Zr", "1a", 0, 0, 0], ["Mn", "1b", 0, 0, 0.5], ["Ga", "1c", 0.5, 0.5, 0], ["Ga", "4i", 0, 0.5, 0.3024]], "relaxed_in": "r²SCAN", "starting_structure": "a calculated one from the Alexandria database"}, "values": {"magnetic_order": "antiferromagnetic", "kind_of_order_is_decided_in_this_method": true, "net_moment_μB_per_formula_unit": 0.0, "site_moments_μB": {"Mn": [2.56, -2.56]}, "list_of_orders": [{"order": "the ground state's order (spins opposed in all of the Mn–Mn pairs at 4.09 Å and all at 6.96 Å)", "energy_meV_per_magnetic_atom": -49}, {"order": "spins opposed in none of the Mn–Mn pairs at 4.09 Å and all at 6.96 Å", "energy_meV_per_magnetic_atom": -27}, {"order": "spins opposed in all of the Mn–Mn pairs at 4.09 Å and none at 6.96 Å", "energy_meV_per_magnetic_atom": -1.4}, {"order": "parallel spins", "energy_meV_per_magnetic_atom": 0}]}, "ground_state": {"method": "r²SCAN", "program": "dft", "energy_above_hull_meV_per_atom": 33}, "notes_on_the_results": {"notes": ["By their coarse meshes of k-points, the list's energies can be several meV off.", "Spins are opposed in all of the Mn–Mn pairs at 4.14 Å and in none at 5.85 Å. The spins form alternating (111) layers, 2.7 Å apart.", "This is the lowest state found from 11 collinear starts. The list's distances and energies, per Mn, are from rougher runs with fewer k-points, on the structure relaxed from parallel spins. With the two compared states relaxed and with the full k-points, this state lies 77 meV per Mn below parallel spins. The list leaves out further states, from +5.5 up."]}}